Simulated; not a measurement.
{"series": "Core levels of the products of the adsorption of SiH3 on the metals, nitrides and oxides that meet in selective deposition", "what_changes": "the surface", "about": "These values are gathered from the members' own records, and the series may have further members that aren't given here. A pair of members is compared in the methods that have both. The methods disagree on it if two put it in opposite orders, each by more than any stated margin, and it's otherwise too close to tell if one is within that margin. Signs are counted likewise. A percentage is null where the mean size is within the margin. Agreement between methods doesn't show that they're right.", "quantities": [{"quantity": "Si 2p3/2 binding energy from the Fermi level, in eV", "methods_and_checks": ["Plane-wave PAW DFT in VASP 6.6.1, as the difference of total energies with and without a core hole, corrected on a surface for the hole's periodic images. Each functional takes the same structure, which r²SCAN+rVV10 in our DFT code relaxed, mostly from a learned potential's proposal. Each element's binding energies are tied to one measured line, so the functionals' agreement on their size shows little, and it's their changes between members that test them. The runs have a frozen core, and on our test molecules r²SCAN's 2p shifts of Al, Si, P and S were on average 6 to 7% larger than all-electron PySCF's, by up to 0.6 eV, and some metals' were off by as large a share or more. A small shift whose initial- and final-state parts nearly cancel can be off by a larger one. A member with unlike atoms of an element gives the sort that its note names. Unless the quantity names an element, that atom can be of another element from one member to the next, as the one that binds comes first. Outside metals each face has its own zero, its vacuum level, so a change of binding energy between faces includes that of their potentials, and spectra wouldn't show it as it stands. Members can differ in their site and coverage, and their own records have the known errors."], "members": [{"member": "bare Ru(0001)", "note": "2p3/2 of Si in SiH, bonded to H, and to 3 Ru of the surface; its sort is unchecked against measurements", "r²SCAN": 98.82, "RPBE": 98.9, "PBEsol": 99.0}, {"member": "Ru(0001), with a quarter layer of O in hcp hollows (2×2)", "note": "2p3/2 of Si in SiH2, bonded to 2 H, and to O and 2 Ru of the surface; its sort is unchecked against measurements", "r²SCAN": 99.73, "RPBE": 99.76, "PBEsol": 99.77}, {"member": "bare Mo(110)", "note": "2p3/2 of Si in SiH, bonded to H, and to 4 Mo of the surface; its sort is unchecked against measurements", "r²SCAN": 98.54, "RPBE": 98.66, "PBEsol": 98.78}], "agreement": {"margin": 0.1, "all methods": {"on_each_member's_sign": {"agree": 3, "disagree": 0}, "on_each_pair's_order": {"agree": 3, "disagree": 0}}, "RPBE against r²SCAN": {"on_each_member's_sign": {"agree": 3, "disagree": 0}, "on_each_pair's_order": {"agree": 3, "disagree": 0}, "mean_difference": 0.0767, "mean_absolute_difference_as_percent_of_the_mean_size": 0.1, "mean_absolute_difference_in_changes_between_members_as_percent_of_their_mean_size": 7.6}, "PBEsol against r²SCAN": {"on_each_member's_sign": {"agree": 3, "disagree": 0}, "on_each_pair's_order": {"agree": 3, "disagree": 0}, "mean_difference": 0.153, "mean_absolute_difference_as_percent_of_the_mean_size": 0.2, "mean_absolute_difference_in_changes_between_members_as_percent_of_their_mean_size": 16.8}}}, {"quantity": "shift from the substrate's own line, of a surface atom that the species has changed, in eV", "methods_and_checks": ["Plane-wave PAW DFT in VASP 6.6.1, as the difference of total energies with and without a core hole, corrected on a surface for the hole's periodic images. Each functional takes the same structure, which r²SCAN+rVV10 in our DFT code relaxed, mostly from a learned potential's proposal. Each element's binding energies are tied to one measured line, so the functionals' agreement on their size shows little, and it's their changes between members that test them. The runs have a frozen core, and on our test molecules r²SCAN's 2p shifts of Al, Si, P and S were on average 6 to 7% larger than all-electron PySCF's, by up to 0.6 eV, and some metals' were off by as large a share or more. A small shift whose initial- and final-state parts nearly cancel can be off by a larger one. A member with unlike atoms of an element gives the sort that its note names. Unless the quantity names an element, that atom can be of another element from one member to the next, as the one that binds comes first. Outside metals each face has its own zero, its vacuum level, so a change of binding energy between faces includes that of their potentials, and spectra wouldn't show it as it stands. Members can differ in their site and coverage, and their own records have the known errors."], "members": [{"member": "bare Ru(0001)", "note": "3d5/2 of surface Ru bonded to H and 9 Ru, and to Si of the species; its sort is unchecked against measurements", "r²SCAN": -0.36, "RPBE": -0.36, "PBEsol": -0.37}, {"member": "Ru(0001), with a quarter layer of O in hcp hollows (2×2)", "note": "3d5/2 of surface Ru bonded to H and 9 Ru, and to Si of the species; its sort is unchecked against measurements", "r²SCAN": -0.28, "RPBE": -0.26, "PBEsol": -0.27}, {"member": "bare Mo(110)", "note": "3d5/2 of surface Mo bonded to 10 Mo, and to Si of the species; its sort is unchecked against measurements", "r²SCAN": -0.28, "RPBE": -0.29, "PBEsol": -0.3}], "agreement": {"margin": 0.1, "all methods": {"on_each_member's_sign": {"agree": 3, "disagree": 0}, "on_each_pair's_order": {"agree": 0, "disagree": 0, "too_close_to_tell": 3}}, "RPBE against r²SCAN": {"on_each_member's_sign": {"agree": 3, "disagree": 0}, "on_each_pair's_order": {"agree": 0, "disagree": 0, "too_close_to_tell": 3}, "mean_difference": 0.00333, "mean_absolute_difference_as_percent_of_the_mean_size": 3.3, "mean_absolute_difference_in_changes_between_members_as_percent_of_their_mean_size": null}, "PBEsol against r²SCAN": {"on_each_member's_sign": {"agree": 3, "disagree": 0}, "on_each_pair's_order": {"agree": 0, "disagree": 0, "too_close_to_tell": 3}, "mean_difference": -0.00667, "mean_absolute_difference_as_percent_of_the_mean_size": 4.3, "mean_absolute_difference_in_changes_between_members_as_percent_of_their_mean_size": null}}}]}